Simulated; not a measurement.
{"formula": "KGdAu2Sb2", "space_group": "P-3m1", "property": "band gap", "method": {"name": "HSE06, without phonons or spin–orbit coupling", "program": "dft", "known_error": "In our tests HSE06 closed several narrow gaps, of up to 0.3 eV, and an optical one of 0.75 eV. A zero can also be false where the real crystal has a lower symmetry."}, "notes": ["The run keeps the crystal's symmetry, so it could miss a gap that needs orbitals or charges to order."], "caution": "The crystal's structure or ground state is in some doubt; see the notes after the results.", "structure": {"cell": {"a": 4.614, "c": 9.022}, "sites": [["K", "1a", 0, 0, 0], ["Gd", "1b", 0, 0, 0.5], ["Au", "2d", "1/3", "2/3", 0.3149], ["Sb", "2d", "1/3", "2/3", 0.7325]], "relaxed_in": "r²SCAN+rVV10", "starting_structure": "a guess, made by putting other elements into another crystal's structure, and relaxing or resizing it with learned potentials"}, "values": {"band_gap_eV": 0.0}, "ground_state": {"method": "r²SCAN+rVV10", "program": "dft", "energy_above_hull_meV_per_atom": 0, "band_gap_eV": 0.0, "band_gap_with_spin_orbit_eV": 0.0, "magnetic_order": "ferromagnetic"}, "notes_on_the_results": {"notes": ["Neither spin has a gap at the Fermi level in HSE06.", "The remaining notes are on the crystal's structure and ground state.", "r²SCAN+rVV10 can choose the wrong magnetic order in a metal."]}, "run_times": {"this_property": ["HSE06 single point with band energies, 2 runs (6 atoms, 108 k-points, bands at 5 k-points, spin-polarised): 48 to 85 s each on 16 vCPUs (Intel Xeon).", "PBEsol+U single point, 2 runs (6 atoms, 36 k-points, spin-polarised): 8 to 9 s each on 4 vCPUs (Intel Xeon).", "PBEsol+U search for the lowest filling of the orbitals (6 atoms, 36 k-points, spin-polarised, light settings): 7 s on 4 vCPUs (Intel Xeon).", "Together these used 37 vCPU-minutes."]}}